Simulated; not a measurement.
{"formula": "UMnGa5", "space_group": "P4/mmm", "property": "plasma frequency and Fermi velocity", "method": {"name": "r²SCAN", "program": "The DFT code and BoltzTraP2 26.3.1", "known_error": "In our tests on 28 metals, its plasma frequencies missed the measured ones by 13% in the median and were mostly too high, most of all in the magnets Fe and FeSn, at 1.7 and 2.6 times the measured."}, "notes": ["BoltzTraP2 interpolated the bands from 540 irreducible k-points. The sums over the Fermi surface are at 300 K, without spin–orbit coupling. The plasma frequency is Drude's, unscreened. All electrons are taken to have one mean free path λ, which isn't calculated. Correlations that make electrons heavier are left out.", "In reality an actinide's 5f bands are much changed by spin–orbit coupling and by correlation, which are left out, so these figures are only a rough guide wherever those bands reach the Fermi level.", "These are the figures of the magnetic order that is given, and can change much with that order.", "The remaining notes are on the crystal's structure and ground state.", "A partly filled 5f shell has several states in r²SCAN, and a calculation can end in one that is up to 0.1 eV per atom above the lowest, with another gap and another ranking of the magnetic orders. In our tests, r²SCAN's volumes for metals with moments on uranium ran from 4% too small to 7% too large.", "DFT can miss strong correlation in the 5f bands of uranium, so the real states at the Fermi level may be quite different.", "r²SCAN can give a metal moments that are too large, or that the real one lacks, and can choose the wrong order."], "caution": "The crystal's structure or ground state is in some doubt; see the notes after the results.", "structure": {"cell": {"a": 4.321, "c": 6.861}, "sites": [["U", "1a", 0, 0, 0], ["Mn", "1b", 0, 0, 0.5], ["Ga", "1c", 0.5, 0.5, 0], ["Ga", "4i", 0, 0.5, 0.3039]], "relaxed_in": "r²SCAN", "starting_structure": "a calculated one from the Alexandria database"}, "values": {"plasma_frequency_eV": 3.46, "rms_fermi_velocity_1e5_m_per_s": 4.67, "resistivity_times_mean_free_path_1e-16_ohm_m2": 20.5, "lowest_plasma_frequency_eV": 3.26, "highest_plasma_frequency_eV": 3.84, "resistivity_times_mean_free_path_along_best_axis_1e-16_ohm_m2": 16.9, "resistivity_times_mean_free_path_along_worst_axis_1e-16_ohm_m2": 23.0}, "ground_state": {"method": "r²SCAN", "program": "dft", "energy_above_hull_meV_per_atom": 0, "magnetic_order": "antiferromagnetic", "kind_of_order_is_decided_in_this_method": false}, "notes_on_the_results": {"notes": ["The plasma frequency is 3.26 eV in the ab plane and 3.84 along c, with a root mean square of 3.46. On their own k-mesh, these sums have 0.38 states per eV and atom at the Fermi level.", "The resistivity times λ is 23.0 × 10⁻¹⁶ Ω m² in the ab plane and 16.9 along c, with a harmonic mean of 20.5.", "The remaining notes are on the crystal's structure and ground state.", "The ground state's moments on uranium are the spins alone, without the orbital moments that spin–orbit coupling brings. The real moments on uranium, and their order, may be quite different, and in many such metals they vanish.", "Its orders lie further apart than couplings of spins could put them, mostly by their fillings of the 5f orbitals, so the order is in doubt."]}, "run_times": {"this_property": ["r²SCAN single point with band energies, 7 runs (14 atoms, 320 k-points, spin-polarised): from 25 s (bands at 320 k-points) to 82 s (bands at 90 k-points) on 16 vCPUs, summing to 5.7 min.", "BoltzTraP2, band interpolation and Boltzmann transport, 4 runs (14 atoms, 16 bands): from 4 s (42 irreducible k-points) to 7 s (540 irreducible k-points) on 4 vCPUs (AMD EPYC), summing to 20 s.", "Together these used 92 vCPU-minutes."]}}